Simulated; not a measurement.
{"formula": "Cs2MnI2Br4", "space_group": "I4/mmm", "property": "electric field gradients and quadrupole couplings", "method": {"name": "r²SCAN+U+rVV10 (U = 1.7 eV on Mn)", "program": "dft", "known_error": "In our tests on 74 crystals, none a known magnet or with a U, 83 quadrupole couplings lay typically 10% from the measured ones, but small ones can be far off, and in four salts with nearly degenerate d orbitals Fe's Mössbauer splittings were mostly 1.6 to 3 times too large."}, "notes": ["The gradients are for atoms at rest. Vzz is the tensor's principal value of largest size. A coupling is the size of eQVzz/h, for the isotope's tabulated quadrupole moment Q (Stone, IAEA, INDC(NDS)-0833, 2021).", "Spin–orbit coupling is left out, which can move the gradients at and beside I. In our tests it moved some heavy elements' by next to nothing, and Bi's in Bi₂Se₃ by over half.", "The gradients are those of the magnetic state, whose order, uneven filling of the orbitals or slight distortion can give a site a gradient or an asymmetry that the structure's symmetry forbids. Where it makes a site's atoms differ, the largest is given. An NQR line leaves out the hyperfine field of that order, which would split it.", "The remaining notes are on the crystal's structure and ground state.", "In our tests on five chlorides and bromides, the gap in r²SCAN with a U was up to 1.5 eV too narrow.", "With spin–orbit coupling a gap in r²SCAN+U+rVV10 is usually too narrow, so it needn't be nearer the real one than the gap without.", "r²SCAN+U+rVV10 can choose the wrong magnetic order, or give one to a crystal that really has none."], "caution": "The crystal's structure or ground state is in some doubt; see the notes after the results.", "values": {"sites": {"Cs": {"Vzz_1e21_V_per_m2": 2.94, "asymmetry": 0.0, "isotope": "133Cs", "quadrupole_coupling_size_MHz": 0.244, "highest_NQR_line_MHz": 0.052}, "Mn": {"Vzz_1e21_V_per_m2": 3.59, "asymmetry": 0.0, "isotope": "55Mn", "quadrupole_coupling_size_MHz": 28.6, "highest_NQR_line_MHz": 8.59}, "I": {"Vzz_1e21_V_per_m2": 75.7, "asymmetry": 0.0, "isotope": "127I", "quadrupole_coupling_size_MHz": 1260, "highest_NQR_line_MHz": 378}, "Br": {"Vzz_1e21_V_per_m2": 32.0, "asymmetry": 0.07, "Vzz_axis": "at right angles to c (towards a neighbouring Mn)", "isotope": "79Br", "quadrupole_coupling_size_MHz": 239, "highest_NQR_line_MHz": 120}}}, "structure": {"cell": {"a": 8.299, "c": 9.237}, "sites": [["Cs", "4d", 0, 0.5, 0.25], ["Mn", "2a", 0, 0, 0], ["I", "4e", 0, 0, 0.3234], ["Br", "8h", 0.2097, 0.2097, 0]], "relaxed_in": "r²SCAN+U+rVV10 (U = 1.7 eV on Mn)", "starting_structure": "a calculated one from the Alexandria database"}, "ground_state": {"method": "r²SCAN+U+rVV10", "program": "dft", "energy_above_hull_meV_per_atom": 109, "magnetic_order": "ferromagnetic"}, "notes_on_the_results": {"notes": ["Among the atoms of Br, Vzz lies along 2 different directions.", "By Löwdin's projections, Br's p orbital along the axis of Vzz holds 1.63 electrons, and the two across it 1.87 each on average. These counts move charge from anions to cations, so they compare only between sites with like neighbours, and to about 0.03 electron. In our tests such counts followed large changes of a gradient, but not always those of about 10%.", "The remaining notes are on the crystal's structure and ground state.", "The crystal's relaxation moved far from the starting structure.", "The electrons with a U may settle in several states, and this is the lowest that a search found in this cell."]}, "run_times": {"this_property": ["r²SCAN+U+rVV10 single point with electric field gradients (9 atoms, 128 k-points, spin-polarised): 1.8 min on 4 vCPUs (Intel Xeon).", "r²SCAN+U+rVV10 single point (9 atoms, 128 k-points, spin-polarised): 74 s on 4 vCPUs (Intel Xeon).", "Together these used 12 vCPU-minutes."]}}